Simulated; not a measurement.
{"formula": "Ba3Au3O", "space_group": "C2/m", "property": "relaxed structure and formation energy", "method": {"name": "r²SCAN", "program": "our DFT code", "known_error": "On alloys and other crystals with few anions or none in our tests, it missed measured formation enthalpies by 0.05 eV per atom and volumes by 1.5% on average. Its competing phases and elements may have used any of our builds. Put on one zero, their energies agreed within 0.13 meV per atom in nine of ten, but about one magnetic run in fifty ended in another state."}, "notes": ["A learned potential took the relaxation's first steps, and DFT finished it. No distortion of lower symmetry was looked for, except any that an order of spins or orbitals brings, so the crystal may be unstable against one.", "The values with spin–orbit coupling rest on a further run, with no atom moved. All the others leave it out. In our tests on six compounds, our DFT code and VASP differed by 0.01 eV per atom on average in the coupling's effect on the formation energy.", "The hull is built from a list of measured and predicted phases of these elements, in the same method. Most of those were relaxed by a learned potential and then loosely by DFT, which in a few left the potential's cell as it was.", "In our tests the cohesive energies of 22 transition metals missed by 0.4 eV per atom on average, and a compound carries its elements' errors in proportion.", "The states at the Fermi level are averaged over about 0.1 eV.", "A label such as Ba1 counts that element's sites, in the structure's order.", "The formation energy is relative to bcc Ba, fcc Au and O₂ molecules.", "Our list of phases has no other structure of this formula, so none was compared."], "structure": {"cell": {"a": 7.714, "b": 12.198, "c": 9.319, "beta": 103.5}, "sites": [["Ba", "4i", 0.1794, 0, 0.3895], ["Ba", "8j", 0.2039, 0.3371, 0.211], ["Au", "4g", 0, 0.1172, 0], ["Au", "4h", 0, 0.2836, 0.5], ["Au", "4i", 0.342, 0, 0.0854], ["O", "4i", 0.1549, 0, 0.6544]], "relaxed_in": "r²SCAN", "before_relaxation": {"source": "a calculated one from the Alexandria database", "space_group": "C2/m", "cell": {"a": 7.802, "b": 12.402, "c": 9.466, "beta": 103.3}, "sites": [["Ba", "4i", 0.179, 0, 0.3891], ["Ba", "8j", 0.2037, 0.3374, 0.2109], ["Au", "4g", 0, 0.1171, 0], ["Au", "4h", 0, 0.2844, 0.5], ["Au", "4i", 0.3435, 0, 0.0836], ["O", "4i", 0.1555, 0, 0.6537]]}}, "values": {"formation_energy_eV_per_atom": -1.294, "energy_above_hull_meV_per_atom": 70, "cohesive_energy_eV_per_atom": 4.04, "band_gap_eV": 0.0, "states_at_fermi_level_per_eV_per_atom": 0.62, "unenhanced_sommerfeld_coefficient_mJ_per_K2_per_mol_of_atoms": 1.46, "density_g_per_cm3": 7.94, "volume_Å3_per_atom": 30.45, "magnetic_order": "none", "formation_energy_with_spin_orbit_eV_per_atom": -1.271, "band_gap_with_spin_orbit_eV": 0.0, "states_at_fermi_level_with_spin_orbit_per_eV_per_atom": 0.58, "dimensions_of_bonding": 3, "is_polar": false, "nearest_neighbours_Å": {"Ba–O": 2.46, "Au–Au": 2.86, "Ba–Au": 3.35}, "neighbours": {"Ba1": "2 O at 2.51 and 2.52 Å (81° apart), 7 Au at 3.36 to 3.95 Å and 1 Ba at 3.82 Å", "Ba2": "1 O at 2.46 Å and 6 Au at 3.35 to 3.48 Å", "Au1": "3 Au (1 at 2.86 and 2 at 2.94 Å) and 4 Ba (2 at 3.39 and 2 at 3.48 Å)", "Au2": "8 Ba at 3.43 to 3.95 Å and 2 Au at 3.94 Å", "Au3": "3 Au (2 at 2.94 and 1 at 3.21 Å) and 5 Ba (2 at 3.35, 1 at 3.36 and 2 at 3.40 Å)", "O": "4 Ba (2 at 2.46, 1 at 2.51 and 1 at 2.52 Å) [OBa₄ tetrahedron, angles 99 to 113°]"}, "lowest_mixture_of_other_formulas": [{"formula": "Ba3Au5", "space_group": "Cmcm", "share_of_atoms": 0.571, "formation_energy_eV_per_atom": -0.81, "structure_is_by_analogy": true}, {"formula": "BaO", "space_group": "Fm-3m", "share_of_atoms": 0.286, "formation_energy_eV_per_atom": -2.759, "structure_is_from": "the Materials Project"}, {"formula": "BaAu", "space_group": "Pnma", "share_of_atoms": 0.143, "formation_energy_eV_per_atom": -0.789, "structure_is_from": "the Materials Project"}], "energy_above_that_mixture_meV_per_atom": 70}, "notes_on_the_results": {"notes": ["The relaxed crystal is itself among the listed phases, one from Alexandria.", "No lower state came from starting with parallel spins."]}, "run_times": {"relaxation_and_ground_state": ["The learned potential PET-MAD, first guess at the structure, which DFT may not use (14 atoms): 14 s on 4 vCPUs (AMD EPYC).", "Our DFT code, r²SCAN single point, 2 runs (14 atoms): 23 s (84 k-points, light settings) and 31 s (24 k-points, spin-polarised) on 4 vCPUs (AMD EPYC).", "Our DFT code, r²SCAN single point, 3 runs (14 atoms): from 13 s (84 k-points, spin-polarised, light settings) to 21 s (245 k-points) on 16 vCPUs (AMD EPYC), summing to 52 s.", "Our DFT code, r²SCAN relaxation (14 atoms, 96 k-points, 6 steps): 20 s on 16 vCPUs (AMD EPYC).", "Our DFT code, r²SCAN single point with band energies (14 atoms, 120 k-points, bands at 167 k-points): 27 s on 16 vCPUs (AMD EPYC).", "Our DFT code, r²SCAN single point with density of states (14 atoms, 48 k-points, 384-point k-mesh for the density of states): 20 s on 16 vCPUs (AMD EPYC).", "Our DFT code, r²SCAN+SOC single point with density of states (14 atoms, 48 k-points, 384-point k-mesh for the density of states): 75 s on 16 vCPUs (Intel Xeon).", "Together these used 56 vCPU-minutes."]}}